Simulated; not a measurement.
{"formula": "La6PuO12", "space_group": "R-3", "property": "relaxed structure and formation energy", "method": {"name": "r²SCAN", "program": "dft", "known_error": "On compounds of Pa to Cm in our tests, with or without rVV10, it missed over 50 measured formation enthalpies by 0.07 to 0.08 eV per atom and 147 volumes by 2.2% on average."}, "notes": ["A learned potential took the relaxation's first steps, and DFT finished it. No distortion of lower symmetry was looked for, except any that an order of spins or orbitals brings, so the crystal may be unstable against one.", "The values with spin–orbit coupling rest on a further run, with no atom moved and the spins started along c. All the others leave it out. With Pa to Cm we haven't tested the coupling's effect on the formation energy against measurement, and it can differ much between functionals and between programs.", "The hull is built from a list of measured and predicted phases of these elements, in the same method. Most of those were relaxed by a learned potential and then loosely by DFT, which in a few left the potential's cell as it was.", "In our tests the cohesive energies of Th to Cm missed by up to 1 eV per atom.", "The density takes Pu's mass number as 244.", "A label such as O1 counts that element's sites, in the structure's order.", "Our list of phases has no other structure of this formula, so none was compared.", "A partly filled 5f shell has several states in r²SCAN, and a calculation can end in one that is up to 0.1 eV per atom above the lowest, with another gap and another ranking of the magnetic orders.", "The moments on plutonium are the spins alone, without the orbital moment, which opposes the spin and is usually as large or larger. The real moments on plutonium, and their order, may be quite different, or they may vanish.", "Plutonium has no stable isotope, so this crystal is radioactive.", "r²SCAN can choose the wrong magnetic order, or give one to a crystal that really has none."], "caution": "Some of these results are doubtful; see the notes after them.", "values": {"formation_energy_eV_per_atom": -3.582, "energy_above_hull_meV_per_atom": 0, "cohesive_energy_eV_per_atom": 6.79, "band_gap_eV": 1.0, "gap_is_direct": false, "least_direct_gap_eV": 1.01, "density_g_per_cm3": 6.69, "volume_Å3_per_atom": 16.58, "magnetic_order": "ferromagnetic", "kind_of_order_is_decided_in_this_method": false, "net_moment_μB_per_formula_unit": 2.0, "formation_energy_with_spin_orbit_eV_per_atom": -3.609, "band_gap_with_spin_orbit_eV": 0.9, "dimensions_of_bonding": 3, "is_polar": false, "nearest_neighbours_Å": {"Pu–O": 2.08, "La–O": 2.35}, "neighbours": {"La": "7 O at 2.35 to 2.78 Å", "Pu": "6 O at 2.08 Å [PuO₆ octahedron, angles 84 to 96°]", "O1": "4 La at 2.35 to 2.45 Å", "O2": "1 Pu at 2.08 Å and 3 La (1 at 2.56, 1 at 2.58 and 1 at 2.78 Å)"}, "shortest_distances_of_other_pairs_Å": {"La–La": 3.82, "La–Pu": 3.84}, "lowest_mixture_of_other_formulas": [{"formula": "La3PuO7", "space_group": "Cmcm", "share_of_atoms": 0.579, "formation_energy_eV_per_atom": -3.597, "structure_is_from": "Alexandria"}, {"formula": "La2O3", "space_group": "P-3m1", "share_of_atoms": 0.263, "formation_energy_eV_per_atom": -3.683, "structure_is_from": "the Materials Project"}, {"formula": "La2O2(O2)", "space_group": "C2/m", "share_of_atoms": 0.158, "formation_energy_eV_per_atom": -3.141, "structure_is_by_analogy": true}], "energy_above_that_mixture_meV_per_atom": -35}, "structure": {"cell": {"a": 10.445, "c": 10.001}, "sites": [["La", "18f", 0.0445, 0.2538, 0.6466], ["Pu", "3a", 0, 0, 0], ["O", "18f", 0.0356, 0.2262, 0.4033], ["O", "18f", 0.0417, 0.1885, 0.8935]], "relaxed_in": "r²SCAN", "before_relaxation": {"source": "a calculated one from the Alexandria database", "space_group": "R-3", "cell": {"a": 10.475, "c": 10.031}, "sites": [["La", "18f", 0.044, 0.2534, 0.6464], ["Pu", "3a", 0, 0, 0], ["O", "18f", 0.0351, 0.2259, 0.4031], ["O", "18f", 0.04, 0.1882, 0.8929]]}}, "notes_on_the_results": {"notes": ["Another state ties with parallel spins, which are shown by convention.", "The lowest orders that were compared lie within 1 meV per magnetic atom of each other, so in this method the crystal would order only below about 10 K, if at all, unless other pairs of spins couple more strongly.", "Through its 7 O, La shares edges with 8 La and 1 Pu, and corners with 2 La and 1 Pu. Through its 6 O, Pu shares edges with 6 La, and corners with 6 La.", "The formation energy is relative to double hcp La, distorted δ-Pu (not its usual form, antiferromagnetic in r²SCAN, unlike the real metal) and O₂ molecules.", "The relaxed crystal is itself among the listed phases, one built by analogy with a form of La₆UO₁₂.", "The magnetic order is undecided, since the lowest states are too close to rank with confidence.", "A distortion to a lower symmetry strains the crystal by up to 0.2% and shifts atoms by up to 0.02 Å, which is averaged out in the structure that is given. Before that averaging, Pu has 6 O (2 at 2.06, 2 at 2.08 and 2 at 2.11 Å).", "The band gap is indirect, from the zone-boundary point k = (0.5, 0, 0.5) to the zone-boundary point k = (0.5, 0.5, 0). Both edges of the gap belong to the majority spin. The least direct gap within one spin lies at the zone-boundary point k = (0.5, 0, 0.5). r²SCAN puts the filled 5f levels of plutonium too high and the empty ones too low, so the real gap may be much wider than r²SCAN's, as it was by 1.5 to 2 eV in our tests of three dioxides. Here k is in the reciprocal axes of the conventional cell."]}, "run_times": {"relaxation_and_ground_state": ["The learned potential PET-OMat, first guess at the structure, which DFT may not use (19 atoms): 7 s on 4 vCPUs (AMD EPYC).", "r²SCAN single point, 2 runs (19 atoms): 29 s (100 k-points, light settings) and 72 s (54 k-points, spin-polarised) on 4 vCPUs (Intel Xeon).", "r²SCAN single point, 35 runs (spin-polarised): from 10 s (19 atoms, 100 k-points, light settings) to 5.3 min (38 atoms, 64 k-points, light settings) on 16 vCPUs, summing to 53 min.", "r²SCAN relaxation, 3 runs (spin-polarised): from 2.6 min (19 atoms, 162 k-points, 6 steps) to 5.0 min (38 atoms, 18 k-points, 10 steps) on 16 vCPUs, summing to 12 min.", "r²SCAN single point with band energies, 3 runs (19 atoms, spin-polarised): from 61 s (48 k-points, bands at 18 k-points) to 4.0 min (144 k-points, bands at 245 k-points) on 16 vCPUs (Intel Xeon), summing to 8.4 min.", "r²SCAN+SOC single point with band energies (19 atoms, 48 k-points, bands at 18 k-points): 3.8 min on 16 vCPUs (AMD EPYC).", "Together these used 21 vCPU-hours."]}}